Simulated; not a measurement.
{"material": "amorphous B₅₅Zr₂₁Si₁₈Al₆ oxynitride with 39% N", "family": "silicate glasses and oxynitrides", "design": {"base": "B", "second": "Al", "second_percent": 6, "third": "Si", "third_percent": 18, "fourth": "Zr", "fourth_percent": 21, "nitrogen": 39}, "nominal_atomic_percent": {"Al": 2.48, "B": 22.74, "N": 22.87, "O": 35.78, "Si": 7.44, "Zr": 8.68}, "method": "One cell of this glass, which learned potentials quenched from the melt and DFT then relaxed. One cell's values scatter about the glass's. Springs kept the hot anions from pairing. So fast a quench leaves more disorder than a real glass has, and the composition may really crystallise or unmix. VASP then calculated the cells in r²SCAN+rVV10 at one k-point, without spin. A cell counts as relaxed if no force is over 0.15 eV/Å. A learned potential proposes how the ions follow a strain or a field, and directions in which it slides are pinned. That can leave one cell's modulus a fifth too high. The moduli are Voigt's averages, an upper bound. Neighbours are counted within 1.32 times the cation's usual distance to its three nearest anions, and their means are over the cations. The mean bond length averages each kind of bond's median. The formation energy is from the elements' crystals and molecules, whose runs had their own cutoff and k-meshes, with no correction. The electrons' responses are plain r²SCAN's. The spectrum is of independent electrons on a finer mesh, with the empty bands raised by HSE06's shift. Tauc's line is fitted where α is 30,000 to 200,000 per cm, and no gap is given where it ends well below the cells' lowest transitions. The index is at 633 nm, from ε∞ in a finite field, with that spectrum's dispersion.", "check_against_measurements": {"summary": "Against measurements on dense films and bulk glasses of oxides and oxynitrides, this method's mean error, and its root-mean-square error in a change, were: density 1% low and 5% (45 cases); Young's modulus 18% low and 21% (29 cases); index 1% high and 3% (34 cases); dielectric constant κ 3% low and 37% (76 cases); Tauc gap 13% low and 23% (31 cases, and 1 with no value). Over amorphous materials of all sorts, they were 1% high and 2% for 50 bond lengths, and 1% high and 13% for 53 coordination numbers. No formation energy or thermal conductivity was compared.", "properties": {"density": {"bar": "met", "least_change_taken_as_resolved": "12%"}, "Young's modulus": {"bar": "missed, with an error in a change of 21% (23% among films), against a bar of 11% and 64% for predicting no change", "least_change_taken_as_resolved": "26%"}, "refractive index": {"bar": "missed, with an error in a change of 4.1% among films, against a bar of 3.5% and 19% for predicting no change", "least_change_taken_as_resolved": "7%"}, "dielectric constant κ": {"bar": "missed, with an error in a change of 37% (45% among films), against a bar of 15% and 90% for predicting no change", "least_change_taken_as_resolved": "57%"}, "Tauc gap": {"bar": "missed, with an error in a change of 23%, against a bar of 9% and 39% for predicting no change", "least_change_taken_as_resolved": "26%"}, "mean bond length": {"bar": "missed, with an error in a change of 2.7% among films, against a bar of 2% and 22% for predicting no change", "least_change_taken_as_resolved": "4%"}, "mean coordination number": {"bar": "missed, with an error in a change of 13% (15% among films), against a bar of 10% and 69% for predicting no change", "least_change_taken_as_resolved": "17%"}}}, "atoms_in_the_cell": {"Al": 2, "B": 22, "N": 22, "O": 35, "Si": 7, "Zr": 9}, "density_g_per_cm3": 3.186, "youngs_modulus_gpa": 110.968, "mean_coordination": 3.975, "mean_bond_length_angstrom": 1.744, "formation_energy_ev_per_atom": -2.181, "static_dielectric_constant": 8.72, "refractive_index": 1.894, "bulk_modulus_gpa": 81.186, "shear_modulus_gpa": 43.613, "electronic_dielectric_constant": 3.471, "hse06_gap_between_levels_at_gamma_ev": 4.132, "failures": [], "structure_from_the_learned_potential": {"cubic_cell_side_angstrom": 10.418, "positions_angstrom": {"Al": [[3.591, 8.161, 1.507], [9.197, 3.748, 7.379]], "B": [[8.156, 5.206, 10.247], [2.012, 6.791, 5.56], [9.796, 9.921, 4.351], [5.99, 6.278, 4.316], [3.817, 4.292, 1.155], [9.769, 7.36, 3.934], [1.784, 8.401, 10.248], [7.895, 0.851, 3.105], [3.636, 0.018, 8.007], [1.142, 10.131, 8.634], [0.066, 1.85, 5.252], [10.054, 6.043, 5.945], [6.282, 5.079, 8.694], [9.128, 9.213, 8.556], [6.073, 3.913, 0.355], [6.199, 7.355, 2.314], [5.647, 9.154, 8.204], [8.78, 4.904, 3.988], [3.532, 0.517, 2.177], [3.14, 3.247, 6.277], [5.523, 1.324, 3.598], [7.35, 7.318, 8.992]], "N": [[0.107, 9.107, 8.065], [6.17, 7.992, 8.506], [6.944, 8.512, 1.838], [8.827, 10.184, 3.299], [5.727, 3.952, 9.38], [3.047, 7.753, 10.163], [7.206, 5.936, 9.449], [9.338, 5.491, 7.029], [0.11, 0.422, 5.195], [8.585, 7.96, 8.911], [4.689, 9.638, 7.414], [3.277, 4.843, 10.374], [2.814, 3.463, 4.897], [0.803, 6.851, 6.365], [4.316, 9.846, 1.668], [9.62, 7.59, 2.475], [2.299, 3.033, 7.436], [0.628, 1.043, 8.843], [9.756, 5.964, 4.489], [6.476, 0.508, 3.004], [5.146, 3.816, 1.427], [10.033, 8.524, 4.708]], "O": [[4.898, 7.134, 2.014], [6.785, 6.471, 3.212], [3.926, 1.04, 8.844], [2.323, 10.058, 7.676], [8.847, 1.823, 0.385], [4.193, 1.399, 3.116], [10.259, 2.461, 6.557], [9.478, 5.437, 10.192], [8.447, 10.414, 8.777], [1.621, 9.749, 10.019], [9.119, 9.756, 0.766], [0.208, 2.767, 4.272], [2.886, 4.035, 2.221], [6.626, 0.284, 0.313], [2.242, 0.789, 1.89], [5.382, 5.061, 4.572], [7.659, 3.0, 7.375], [7.939, 4.324, 4.862], [0.984, 5.65, 1.825], [0.603, 7.726, 0.165], [8.215, 2.145, 2.847], [5.778, 7.284, 5.189], [0.075, 3.074, 1.45], [2.895, 7.856, 5.864], [8.984, 4.499, 2.698], [2.172, 5.972, 4.518], [6.08, 5.413, 7.348], [7.616, 4.087, 0.621], [10.356, 3.522, 8.756], [2.006, 8.052, 2.305], [1.456, 5.837, 9.077], [3.716, 6.131, 7.998], [2.085, 2.67, 10.253], [4.483, 3.23, 6.776], [5.78, 2.321, 4.512]], "Si": [[8.815, 3.134, 1.706], [0.71, 7.258, 1.757], [0.838, 2.404, 7.928], [5.997, 9.953, 1.658], [3.026, 6.228, 9.44], [8.19, 0.414, 10.322], [8.62, 8.911, 2.112]], "Zr": [[1.027, 4.422, 0.115], [0.844, 1.233, 0.494], [4.758, 7.354, 6.861], [6.441, 3.758, 6.106], [10.215, 6.791, 8.383], [1.009, 9.049, 6.167], [1.283, 4.36, 3.665], [3.81, 3.019, 8.903], [4.372, 3.592, 3.604]]}}, "structure_relaxed_by_dft": {"cubic_cell_side_angstrom": 10.431, "positions_angstrom": {"Al": [[3.624, 8.151, 1.464], [9.202, 3.754, 7.398]], "B": [[8.158, 5.234, 10.28], [2.004, 6.805, 5.603], [9.809, 9.943, 4.367], [6.012, 6.267, 4.302], [3.793, 4.279, 1.17], [9.795, 7.385, 3.943], [1.795, 8.413, 10.234], [7.913, 0.854, 3.108], [3.632, 0.017, 8.032], [1.133, 10.161, 8.639], [0.065, 1.863, 5.263], [10.055, 6.069, 5.952], [6.298, 5.091, 8.71], [9.143, 9.24, 8.567], [6.062, 3.93, 0.37], [6.239, 7.362, 2.282], [5.669, 9.155, 8.206], [8.794, 4.915, 3.994], [3.55, 0.482, 2.187], [3.138, 3.26, 6.297], [5.543, 1.298, 3.601], [7.375, 7.326, 8.984]], "N": [[0.105, 9.135, 8.071], [6.195, 7.978, 8.477], [6.98, 8.524, 1.814], [8.828, 10.194, 3.324], [5.739, 3.976, 9.408], [3.058, 7.768, 10.132], [7.224, 5.951, 9.455], [9.37, 5.494, 7.039], [0.122, 0.434, 5.2], [8.604, 7.986, 8.93], [4.679, 9.644, 7.467], [3.242, 4.859, 10.426], [2.811, 3.48, 4.917], [0.78, 6.891, 6.376], [4.332, 9.84, 1.66], [9.668, 7.636, 2.479], [2.306, 3.034, 7.461], [0.625, 1.055, 8.878], [9.76, 5.989, 4.494], [6.496, 0.516, 2.97], [5.12, 3.794, 1.427], [10.034, 8.544, 4.737]], "O": [[4.943, 7.13, 1.945], [6.811, 6.48, 3.197], [3.924, 1.043, 8.871], [2.313, 10.1, 7.68], [8.738, 1.901, 0.356], [4.198, 1.358, 3.146], [10.261, 2.465, 6.581], [9.484, 5.449, 10.23], [8.466, 0.016, 8.784], [1.629, 9.763, 10.027], [9.125, 9.843, 0.778], [0.201, 2.799, 4.298], [2.871, 4.004, 2.255], [6.611, 0.265, 0.273], [2.255, 0.76, 1.912], [5.412, 5.036, 4.541], [7.658, 3.01, 7.394], [7.955, 4.339, 4.878], [0.975, 5.652, 1.825], [0.608, 7.728, 0.14], [8.244, 2.143, 2.85], [5.789, 7.258, 5.192], [0.048, 3.056, 1.412], [2.9, 7.854, 5.927], [9.015, 4.495, 2.706], [2.159, 5.991, 4.547], [6.103, 5.423, 7.356], [7.594, 4.144, 0.663], [10.375, 3.539, 8.773], [2.041, 8.04, 2.255], [1.457, 5.839, 9.072], [3.739, 6.077, 8.024], [2.099, 2.669, 10.289], [4.491, 3.249, 6.788], [5.79, 2.281, 4.542]], "Si": [[8.805, 3.139, 1.694], [0.718, 7.261, 1.734], [0.837, 2.408, 7.947], [6.015, 9.959, 1.633], [3.028, 6.218, 9.453], [8.178, 0.458, 10.314], [8.649, 8.95, 2.112]], "Zr": [[1.014, 4.419, 0.11], [0.882, 1.212, 0.506], [4.785, 7.326, 6.894], [6.444, 3.748, 6.111], [10.228, 6.803, 8.404], [1.021, 9.074, 6.176], [1.284, 4.388, 3.679], [3.82, 3.022, 8.932], [4.373, 3.553, 3.621]]}}, "run_times": ["melt and quench on the learned potential PET-MAD-S 1.6 (with VASP's single points, to correct its pressure), 6 runs (97 to 102 atoms): 5,649 to 7,595 s each on 4 vCPUs (AMD EPYC).", "r²SCAN+rVV10 relaxation in VASP, 6 runs (97 to 102 atoms): 227 to 694 s each on 16 vCPUs (AMD EPYC, Intel Xeon).", "r²SCAN response to a field in VASP, 4 runs (97 to 99 atoms): 732 to 1,732 s each on 16 vCPUs (AMD EPYC, Intel Xeon).", "r²SCAN+rVV10 force constants in VASP, 4 runs (97 to 99 atoms): 582 to 762 s each on 16 vCPUs (AMD EPYC, Intel Xeon).", "r²SCAN+rVV10 elastic constants in VASP, 5 runs (97 to 99 atoms): 701 to 838 s each on 16 vCPUs (AMD EPYC, Intel Xeon).", "HSE06 levels in VASP, 4 runs (97 to 99 atoms): 148 to 256 s each on 16 vCPUs (AMD EPYC).", "r²SCAN optical spectrum in VASP, 4 runs (97 to 99 atoms): 397 to 701 s each on 16 vCPUs (AMD EPYC, Intel Xeon).", "r²SCAN+rVV10 elastic constants in VASP, with no result: 1,032 s on 16 vCPUs (AMD EPYC)."]}